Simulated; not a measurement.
{"formula": "P2Se5", "space_group": "P2_1/c", "property": "a calculation that gave no result", "of": "a U for most anions' p and metals' d shells, and the gap", "method": {"name": "ACBN0, starting from the crystal as relaxed in r²SCAN+rVV10", "program": "Octopus 16.4", "in_general": "ACBN0 gives most anions' p shells and most metals' filled or filling d shells a U, from their Hartree–Fock energy, self-consistently in PBEsol without spin–orbit coupling. Its orbitals aren't orthogonalised, which can change gaps by 1 eV. A magnet starts from its ground state's order, and its orbitals' states aren't searched. On 67 crystals, four magnetic, our tests missed measured gaps by 0.5 eV on average, and by up to 2.4. Our own scripts read the gaps from them."}, "notes": ["Its times may leave out other runs that it had begun."], "structure": {"cell": {"a": 6.954, "b": 20.427, "c": 5.768, "beta": 113.88}, "sites": [["P", "4e", 0.2228, 0.0475, 0.2989], ["P", "4e", 0.2289, 0.1661, 0.7131], ["Se", "4e", 0.0563, 0.692, 0.1417], ["Se", "4e", 0.0667, 0.6058, 0.432], ["Se", "4e", 0.2303, 0.055, 0.693], ["Se", "4e", 0.4906, 0.6916, 0.872], ["Se", "4e", 0.4885, 0.6053, 0.157]], "relaxed_in": "r²SCAN+rVV10", "starting_structure": "a measured one from the Crystallography Open Database"}, "notes_on_the_results": {"notes": ["The calculation was stopped at our limit on time or memory, which doesn't show that ACBN0 fails here."]}, "run_times": {"this_calculation": ["Octopus, PBEsol ACBN0 self-consistent DFT+U ground state, unfinished (28 atoms, 16 k-points, 34×42×120 real-space grid): 5.8 h on 60 vCPUs (Intel Xeon)."]}}